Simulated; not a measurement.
{"formula": "Zr2TiNiPd3As4", "space_group": "Pm", "property": "relaxed structure and formation energy", "method": {"name": "r²SCAN", "program": "dft", "known_error": "On compounds other than oxides and halides in our tests, it missed measured formation enthalpies by 0.06 eV per atom and volumes by 1.6% on average. Its competing phases and elements may have used any of our builds. Put on one zero, their energies agreed within 0.13 meV per atom in nine of ten, but about one magnetic run in fifty ended in another state."}, "notes": ["A learned potential took the relaxation's first steps, and DFT finished it. No distortion of lower symmetry was looked for, except any that an order of spins or orbitals brings, so the crystal may be unstable against one.", "The hull is built from a list of measured and predicted phases of these elements, in the same method. Most of those were relaxed by a learned potential and then loosely by DFT, which in a few left the potential's cell as it was.", "In our tests the cohesive energies of 22 transition metals missed by 0.4 eV per atom on average, and a compound carries its elements' errors in proportion.", "The states at the Fermi level are averaged over about 0.1 eV.", "A label such as Zr1 counts that element's sites, in the structure's order.", "The formation energy is relative to ω-Zr (lower in r²SCAN than its usual form), ω-Ti (lower in r²SCAN than its usual form), ferromagnetic fcc Ni, fcc Pd (ferromagnetic in r²SCAN, unlike the real metal; the moments lower that metal by about 10 meV per Pd atom) and black As (not its usual form).", "Our list of phases has no other structure of this formula, so none was compared."], "values": {"formation_energy_eV_per_atom": -0.847, "energy_above_hull_meV_per_atom": 28, "cohesive_energy_eV_per_atom": 4.89, "band_gap_eV": 0.0, "states_at_fermi_level_per_eV_per_atom": 0.14, "unenhanced_sommerfeld_coefficient_mJ_per_K2_per_mol_of_atoms": 0.33, "density_g_per_cm3": 7.93, "volume_Å3_per_atom": 17.29, "magnetic_order": "none", "dimensions_of_bonding": 3, "is_polar": true, "nearest_neighbours_Å": {"Ni–As": 2.36, "Pd–As": 2.46, "Ti–As": 2.64, "Zr–As": 2.65}, "neighbours": {"Zr1": "5 As (1 at 2.65, 2 at 2.69 and 2 at 2.81 Å), 2 Ni at 2.95 Å, 4 Pd (1 at 2.96, 2 at 3.03 and 1 at 3.22 Å) and 2 Ti at 3.31 and 3.46 Å [1 more As at 3.60 Å]", "Zr2": "5 As (2 at 2.73, 1 at 2.78 and 2 at 2.88 Å), 5 Pd (1 at 2.92, 2 at 2.93 and 2 at 3.03 Å), 1 Ni at 3.05 Å and 2 Ti at 3.44 Å", "Ti": "5 As (1 at 2.64, 2 at 2.69 and 2 at 2.71 Å), 4 Pd (1 at 2.96, 2 at 2.98 and 1 at 3.17 Å), 2 Ni at 2.96 Å and 4 Zr (1 at 3.31, 2 at 3.44 and 1 at 3.46 Å)", "Ni": "4 As (2 at 2.36, 1 at 2.40 and 1 at 2.66 Å), 2 Pd at 2.88 Å, 3 Zr (2 at 2.95 and 1 at 3.05 Å) and 2 Ti at 2.96 Å [NiAs₄ tetrahedron, uneven bonds, angles 96 to 115°]", "Pd1": "4 As (1 at 2.46, 2 at 2.49 and 1 at 2.54 Å), 2 Ni at 2.88 Å, 3 Zr (1 at 2.96 and 2 at 3.03 Å) and 1 Ti at 3.17 Å [PdAs₄ tetrahedron, angles 96 to 120°]", "Pd2": "4 As (3 at 2.59 and 1 at 2.76 Å), 2 Pd at 2.81 Å, 3 Zr (2 at 2.93 and 1 at 3.22 Å) and 1 Ti at 2.96 Å [PdAs₄ tetrahedron, angles 96 to 121°]", "Pd3": "4 As (1 at 2.49, 2 at 2.54 and 1 at 2.61 Å), 2 Pd at 2.81 Å, 3 Zr (1 at 2.92 and 2 at 3.03 Å) and 2 Ti at 2.98 Å [PdAs₄ tetrahedron, angles 92 to 119°]", "As1": "4 Pd (1 at 2.46, 2 at 2.54 and 1 at 2.76 Å) and 3 Zr (1 at 2.65 and 2 at 2.88 Å)", "As2": "2 Ni at 2.36 Å, 2 Pd at 2.54 and 2.59 Å, 1 Ti at 2.64 Å and 2 Zr at 2.73 Å", "As3": "3 Pd at 2.49 Å, 1 Ni at 2.66 Å, 2 Ti at 2.71 Å and 3 Zr (1 at 2.78 and 2 at 2.81 Å)", "As4": "1 Ni at 2.40 Å, 3 Pd (2 at 2.59 and 1 at 2.61 Å), 2 Zr at 2.69 Å and 2 Ti at 2.69 Å"}, "shortest_distances_of_other_pairs_Å": {"Zr–Zr": 3.85, "Ti–Ti": 3.85, "Ni–Ni": 3.85}, "lowest_mixture_of_other_formulas": [{"formula": "Zr3Pd4As4", "space_group": "Pm", "share_of_atoms": 0.667, "formation_energy_eV_per_atom": -0.934, "structure_is_from": "OQMD"}, {"formula": "Ti3Ni4As4", "space_group": "Pm", "share_of_atoms": 0.167, "formation_energy_eV_per_atom": -0.76, "structure_is_from": "OQMD"}, {"formula": "Ti3Ni2Pd2As4", "space_group": "Pm", "share_of_atoms": 0.167, "formation_energy_eV_per_atom": -0.757, "structure_is_from": "OQMD"}], "energy_above_that_mixture_meV_per_atom": 28}, "structure": {"cell": {"a": 6.496, "b": 3.85, "c": 7.605, "beta": 91.24}, "sites": [["Zr", "1a", 0, 0, 0], ["Zr", "1b", 0.4393, 0.5, 0.5029], ["Ti", "1a", 0.5093, 0, 0.8744], ["Ni", "1b", 0.8187, 0.5, 0.7465], ["Pd", "1a", 0.1127, 0, 0.6246], ["Pd", "1a", 0.6108, 0, 0.2555], ["Pd", "1b", 0.3299, 0.5, 0.129], ["As", "1a", 0.1926, 0, 0.3103], ["As", "1a", 0.7236, 0, 0.584], ["As", "1b", 0.222, 0.5, 0.8132], ["As", "1b", 0.7184, 0.5, 0.0488]], "relaxed_in": "r²SCAN", "before_relaxation": {"source": "a calculated one from the Open Quantum Materials Database", "space_group": "Pm", "cell": {"a": 6.508, "b": 3.884, "c": 7.656, "beta": 91}, "sites": [["Zr", "1a", 0, 0, 0], ["Zr", "1b", 0.4409, 0.5, 0.5053], ["Ti", "1a", 0.5104, 0, 0.8745], ["Ni", "1b", 0.8188, 0.5, 0.7469], ["Pd", "1a", 0.1146, 0, 0.6264], ["Pd", "1a", 0.6147, 0, 0.2563], ["Pd", "1b", 0.3292, 0.5, 0.1318], ["As", "1a", 0.1897, 0, 0.3116], ["As", "1a", 0.7258, 0, 0.5837], ["As", "1b", 0.2239, 0.5, 0.8154], ["As", "1b", 0.7181, 0.5, 0.0511]]}}, "notes_on_the_results": {"notes": ["Through its 5 As, Zr1 shares edges with 2 Zr, 2 Ti, 2 Ni and 4 Pd, and corners with 4 Zr (Zr–As–Zr 134 to 135°), 4 Ti and 8 Pd. Through its 5 As, Zr2 shares edges with 2 Zr, 2 Ti, 1 Ni and 5 Pd, and corners with 4 Zr (Zr–As–Zr 134 to 135°), 3 Ni and 5 Pd. Through its 5 As, Ti shares edges with 4 Zr, 2 Ti, 2 Ni and 4 Pd, and corners with 4 Zr, 2 Ni and 6 Pd. Through its 4 As, Ni shares edges with 3 Zr, 2 Ti and 2 Pd, and corners with 3 Zr, 2 Ti, 2 Ni (Ni–As–Ni 109°) and 6 Pd. Through its 4 As, Pd1 shares edges with 3 Zr, 1 Ti and 2 Ni, and corners with 5 Zr, 3 Ti and 8 Pd (Pd–As–Pd 101 to 129°). Through its 4 As, Pd2 shares edges with 3 Zr, 1 Ti and 2 Pd, and corners with 3 Zr, 3 Ti, 4 Ni and 4 Pd (Pd–As–Pd 96 to 112°). Through its 4 As, Pd3 shares edges with 3 Zr, 2 Ti and 2 Pd, and corners with 5 Zr, 2 Ni and 6 Pd (Pd–As–Pd 99 to 129°).", "No lower state came from starting with parallel or opposed spins.", "It has no gap, as the valence and conduction bands overlap, by at least 0.43 eV."]}, "run_times": {"relaxation_and_ground_state": ["The learned potential PET-OMat, first guess at the structure, which DFT may not use (11 atoms): 8 s on 4 vCPUs (Intel Xeon).", "r²SCAN single point, 5 runs (11 atoms): from 17 s (180 k-points, light settings) to 29 s (54 k-points, spin-polarised) on 4 vCPUs (AMD EPYC), summing to 1.8 min.", "r²SCAN single point, 8 runs: from 12 s (11 atoms, 168 k-points, spin-polarised, light settings) to 48 s (22 atoms, 90 k-points, spin-polarised, light settings) on 16 vCPUs, summing to 3.2 min.", "r²SCAN relaxation (11 atoms, 200 k-points, 6 steps): 24 s on 16 vCPUs (AMD EPYC).", "r²SCAN single point with band energies, 3 runs (11 atoms, 240 k-points): from 14 s (bands at 20 k-points) to 71 s (bands at 1,108 k-points) on 16 vCPUs (AMD EPYC), summing to 1.9 min.", "r²SCAN single point with band energies (11 atoms, 240 k-points, bands at 10 k-points): 25 s on 4 vCPUs (AMD EPYC).", "Together these used 98 vCPU-minutes."]}}